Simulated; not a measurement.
{"formula": "SnSe2", "space_group": "R-3m", "property": "Seebeck coefficient against doping and temperature", "of": {"carriers": "electrons"}, "method": {"name": "Boltzmann equation at a constant relaxation time, on r²SCAN's bands with spin–orbit coupling and without rVV10", "program": "The DFT code and BoltzTraP2 26.3.1", "known_error": "In our tests on 18 doped crystals with gaps under 1 eV in r²SCAN, it missed 76 measured coefficients by 24 μV/K in the median, and nine in ten by under 100."}, "notes": ["The undoped values hang on the gap, and the coefficient above all on the assumption that electrons and holes have the same relaxation time. At 300 K they hold only for a perfect crystal, since a real one's defects can outnumber so few carriers.", "Each mass is that of one parabolic band with as many electrons and the same conductivity or Seebeck coefficient. Those are of the electrons alone, and count the undoped crystal's own among them.", "The values without an axis are for grains of all orientations side by side.", "While one sign of carrier conducts, the coefficient depends on how the relaxation time changes with energy, and not on its length. The second set of values has scattering in proportion to the density of states, which in doped crystals missed measurements by more, nearly always falling short, and sometimes had the wrong sign.", "The highest power factor is sought among the dopings of 10¹⁷ to 10²¹ per cm³ that give the coefficient the carriers' own sign, and leave the Fermi level within 0.5 eV of the gap.", "Doping only moves the Fermi level in the static crystal's bands, which is crude at 10²¹ per cm³. Phonon drag and polarons are left out, and whether the crystal can be so doped or so heated isn't calculated."], "caution": "Some of these results are doubtful; see the notes after them.", "structure": {"cell": {"a": 3.824, "c": 19.029}, "sites": [["Sn", "3a", 0, 0, 0], ["Se", "6c", 0, 0, 0.2506]], "relaxed_in": "r²SCAN+rVV10", "starting_structure": "a calculated one from the Alexandria database"}, "values": {"net_doping_per_cm3": [1e+18, 1e+19, 1e+20, 1e+21], "seebeck_coefficient_microvolt_per_K": {"300 K": [-463, -269, -102, -25], "600 K": [-397, -354, -171, -50], "900 K": [-167, -263, -216, -74]}, "seebeck_coefficient_with_scattering_by_density_of_states_microvolt_per_K": {"300 K": [-419, -226, -71, -10], "600 K": [-471, -309, -129, -22], "900 K": [-346, -317, -170, -34]}, "seebeck_coefficient_by_axis_microvolt_per_K": {"a": {"300 K": [-464, -269, -102, -26], "600 K": [-428, -355, -172, -51], "900 K": [-214, -287, -218, -76]}, "c": {"300 K": [-463, -268, -101, -23], "600 K": [-311, -350, -169, -45], "900 K": [-49, -194, -210, -66]}}, "conductivity_over_relaxation_time_1e18_per_ohm_m_s": {"300 K": [0.081, 0.81, 7.9, 66], "600 K": [0.12, 0.78, 7.6, 65], "900 K": [0.93, 1.3, 7.4, 64]}, "conductivity_over_relaxation_time_by_axis_1e18_per_ohm_m_s": {"a": {"300 K": [0.091, 0.91, 8.9, 76], "600 K": [0.13, 0.89, 8.7, 75], "900 K": [1.0, 1.4, 8.5, 74]}, "c": {"300 K": [0.059, 0.59, 5.8, 45], "600 K": [0.093, 0.57, 5.6, 45], "900 K": [0.79, 0.99, 5.4, 43]}}, "undoped_seebeck_coefficient_microvolt_per_K": {"300 K": -367, "600 K": -203, "900 K": -150}, "undoped_seebeck_coefficient_with_scattering_by_density_of_states_microvolt_per_K": {"300 K": -981, "600 K": -508, "900 K": -349}, "undoped_seebeck_coefficient_by_axis_microvolt_per_K": {"a": {"300 K": -540, "600 K": -278, "900 K": -200}, "c": {"300 K": 8, "600 K": -24, "900 K": -27}}, "undoped_conductivity_over_relaxation_time_1e18_per_ohm_m_s": {"300 K": 8.6e-05, "600 K": 0.077, "900 K": 0.91}, "undoped_conductivity_over_relaxation_time_by_axis_1e18_per_ohm_m_s": {"a": {"300 K": 8.9e-05, "600 K": 0.081, "900 K": 0.97}, "c": {"300 K": 8.2e-05, "600 K": 0.069, "900 K": 0.78}}, "undoped_carriers_of_each_sign_per_cm3": {"300 K": 750000000000000.0, "600 K": 7.2e+17, "900 K": 9e+18}, "fermi_level_above_the_conduction_band_bottom_eV": {"300 K": [-0.07, -0.01, 0.09, 0.42], "600 K": [-0.19, -0.08, 0.07, 0.41], "900 K": [-0.18, -0.14, 0.03, 0.4]}, "conductivity_mass_in_electron_masses": {"300 K": [0.35, 0.35, 0.36, 0.43], "600 K": [0.36, 0.36, 0.37, 0.43], "900 K": [0.37, 0.38, 0.38, 0.44]}, "seebeck_mass_in_electron_masses": {"300 K": [0.79, 0.79, 0.8, 0.83], "600 K": [0.8, 0.8, 0.8, 0.84], "900 K": [0.8, 0.8, 0.81, 0.85]}, "highest_power_factor_over_relaxation_time_1e10_W_per_m_K2_s": {"300 K": 8.5, "600 K": 23, "900 K": 41}, "doping_at_that_power_factor_per_cm3": {"300 K": 6e+19, "600 K": 2e+20, "900 K": 3e+20}, "seebeck_coefficient_at_that_power_factor_microvolt_per_K": {"300 K": -135, "600 K": -137, "900 K": -138}, "gap_of_these_bands_eV": 0.59}, "ground_state": {"method": "r²SCAN+rVV10", "program": "dft", "energy_above_hull_meV_per_atom": 6, "magnetic_order": "none"}, "notes_on_the_results": {"notes": ["The undoped crystal's own electrons and holes change the coefficient by 10 μV/K or more up to 10¹⁸ per cm³ at 600 K and up to 10¹⁹ at 900 K, and the second set's often at heavier doping and lower temperature too. Those values hang on the gap, and on giving electrons and holes the same relaxation time. r²SCAN usually makes a gap too narrow. HSE06 gives these bands a gap of 0.95 eV.", "The bands have a gap of 0.59 eV, against a gap of 0.58 eV without spin–orbit coupling.", "Within 0.3 eV of their bottom, the conduction bands have minima at the zone-boundary point k = (0, 0.5, 1) (3 valleys). Here k is in the reciprocal axes of the conventional cell. Valleys with a barrier of under 15 meV between them count as one. Where two bands cross, the interpolation can make the crossing look like a valley.", "The sums count the calculated bands' states within 1.2 eV of the band edges, with BoltzTraP2's limit on the Fermi function's argument (fd._FD_XMAX) set to 60. For the second set, our script finds the mean squared velocity at each energy in bins of 0.005 meV, on up to eight randomly shifted k-meshes.", "BoltzTraP2 interpolated the bands from 523 k-points that symmetry leaves distinct, and misses further points near the edges by about 1 meV. As a check, the sums were repeated with those further points in the interpolation, with other random shifts. That changes the given tables of Seebeck coefficients and conductivities by 1% or less, with a coefficient's size taken as at least 86 μV/K and at most 500.", "The remaining notes are on the crystal's structure and ground state.", "The crystal's relaxation began in space group C2/m with 3 atoms in the primitive cell, and ended within 0.03 Å of the higher symmetry of space group R-3m.", "The crystal lies 6 meV per atom above another structure of this formula, a measured one (COD 1548807) in space group P-3m1.", "At its size, the gap in r²SCAN+rVV10 is typically 20 to 40% too narrow, by our tests, and can be under half the real one."]}, "run_times": {"this_property": ["r²SCAN single point, 2 runs (3 atoms): 5 s (108 k-points) and 6 s (500 k-points) on 4 vCPUs (AMD EPYC).", "r²SCAN single point with band energies, 2 runs (3 atoms, 256 k-points): 5 s (bands at 24 k-points) and 8 s (bands at 155 k-points) on 4 vCPUs (AMD EPYC).", "r²SCAN+SOC single point with band energies (3 atoms, 256 k-points, bands at 58 k-points): 13 s on 4 vCPUs (AMD EPYC).", "r²SCAN+SOC single point with band energies, 2 runs (3 atoms, 256 k-points): 10 s (bands at 257 k-points) and 11 s (bands at 248 k-points) on 16 vCPUs (AMD EPYC).", "BoltzTraP2, band interpolation and Boltzmann transport, 2 runs (3 atoms, 6 bands): 14 s (563 irreducible k-points) and 16 s (523 irreducible k-points) on 4 vCPUs (AMD EPYC).", "BoltzTraP2, band interpolation and search for valleys (3 atoms, 6 bands, 523 irreducible k-points): 5 s on 4 vCPUs (AMD EPYC).", "Together these used 10 vCPU-minutes."]}}